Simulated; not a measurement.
{"formula": "Sr2LaUO6", "space_group": "P2_1/c", "property": "refractive index and optical absorption", "method": {"name": "r²SCAN+U by independent particles, moved to HSE06's gap, without excitons, local fields, phonons or spin–orbit coupling", "program": "dft", "known_error": "We have no test on magnets, and in our tests on 54 other crystals with direct gaps over 1.2 eV, it missed the refractive index measured below the gap by 3% on average."}, "notes": ["Spin–orbit coupling, which is left out, splits a partly filled f shell, and may change the gap and this spectrum markedly.", "The onsets share the error of HSE06's gap. We have no test on such magnets, and in our tests on four magnetic dioxides of actinides HSE06 missed the measured gap by 0.3 eV on average.", "Coordinates of k are in the reciprocal axes of the conventional cell.", "The remaining notes are on the crystal's structure and ground state.", "The ground state's moments on uranium are the spins alone, without the orbital moments that spin–orbit coupling brings. The real moments on uranium, and their order, may be quite different, or they may vanish.", "In our tests on UO₂, CeO₂ and CeF₃, the gap in r²SCAN+U was about 1 to 3 eV too narrow (against the measured gaps in Chen and Kaltsoyannis, J. Phys. Chem. C 126, 11426, 2022; Lukens et al., Chemical Science, 2023; and Itoh et al., Journal of Luminescence, 2009).", "With spin–orbit coupling a gap in r²SCAN+U is usually too narrow, so it needn't be nearer the real one than the gap without.", "r²SCAN+U can choose the wrong magnetic order, or give one to a crystal that really has none."], "caution": "The crystal's structure or ground state is in some doubt; see the notes after the results.", "structure": {"cell": {"a": 6.043, "b": 6.24, "c": 10.571, "beta": 124.83}, "sites": [["Sr", "4e", 0.2609, 0.0486, 0.7469], ["La", "2a", 0, 0, 0], ["U", "2d", 0.5, 0, 0.5], ["O", "4e", 0.1504, 0.0544, 0.2658], ["O", "4e", 0.2672, 0.6851, 0.0555], ["O", "4e", 0.3859, 0.2152, 0.0692]], "relaxed_in": "r²SCAN+U (U = 1 eV on uranium)", "starting_structure": "a calculated one from the Alexandria database"}, "values": {"refractive_index_at_long_wavelengths": 1.95, "electronic_permittivity": 3.78, "refractive_index_at_589_nm": 1.98, "refractive_index_at_589_nm_by_polarisation": {"nearly perpendicular to the ab plane": 1.97, "along b": 1.98, "at 6° from a": 1.99}, "birefringence_at_long_wavelengths": 0.023, "birefringence_at_589_nm": 0.024, "abbe_number": 38, "onset_of_direct_absorption_at_1_per_μm_eV": 5.55, "onset_above_band_gap_eV": 1.65, "onset_of_direct_absorption_at_10_per_μm_eV": 5.76, "direct_absorption_at_589_nm_per_μm": 0, "efficiency_of_an_ideal_solar_cell_0.5_μm_thick_by_direct_absorption_percent": 0.0}, "ground_state": {"method": "r²SCAN+U", "program": "dft", "energy_above_hull_meV_per_atom": 0, "magnetic_order": "ferromagnetic", "kind_of_order_is_decided_in_this_method": false}, "notes_on_the_results": {"notes": ["Every transition is moved up by 1.24 eV, which makes the least direct gap 3.91 eV, as in HSE06. That is also its band gap, to within 0.02 eV.", "The transition across r²SCAN+U's least direct gap, at the zone-boundary point k = (0.5, 0, 0), is forbidden or nearly so: its Kane energy 2|p|²/m is under 0.01 eV. The first transition at that point whose mean Kane energy is 1 eV or more lies 2.00 eV higher.", "Direct absorption that is under 1 per μm, but can still matter in a thick piece, begins at the least direct gap of 3.91 eV.", "The polarisations' onsets lie close together: their spread, from where one reaches 1 per μm to where all do, is 0.07 eV.", "Up to 11 eV, the mean ε₂, smoothed by 0.1 eV, has peaks of 3.6 at 6.3 eV and 6.3 at 8.3 eV.", "In a magnet one shift for all transitions is crude, and those within an ion's own shell, which colour many such crystals, are missing. With uranium, spin–orbit coupling could lower the edge by anything from almost nothing to about 1.2 eV, and no value from this spectrum is corrected for that. If p, d or f levels of uranium form a band edge, spin–orbit coupling mixes them, which can brighten a weak or forbidden transition, though not one that parity forbids. r²SCAN+U misplaces the f levels of La and uranium, so the transitions from or to them are unreliable.", "The remaining notes are on the crystal's structure and ground state.", "The magnetic order is undecided, since the lowest states are too close to rank with confidence.", "The gap depends on the order: in r²SCAN+U and on the same k-points, another state, with opposed spins and no net moment, has a gap that is 0.12 eV wider."]}, "run_times": {"this_property": ["HSE06 single point with band energies, 2 runs (20 atoms, 24 k-points, bands at 5 k-points, spin-polarised): 5.9 to 7.1 min each on 16 vCPUs (Intel Xeon).", "PBEsol+U single point, 2 runs (20 atoms, 8 k-points, spin-polarised): 19 to 23 s each on 4 vCPUs (Intel Xeon).", "PBEsol+U search for the lowest filling of the orbitals (20 atoms, 8 k-points, spin-polarised, light settings): 2.7 min on 4 vCPUs (Intel Xeon).", "r²SCAN+U single point with independent-particle optics, 2 runs (20 atoms, 108 k-points, spin-polarised): 89 s (1 k-point for the optics, 102 empty bands) and 34 min (135 empty bands, k·p interpolation between the k-points) on 16 vCPUs (Intel Xeon).", "Together these used 13 vCPU-hours."]}}